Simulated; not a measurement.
{"material": "amorphous SiO₂/largely crystalline HfO₂ with an oxide layer of 75% Ce and 25% Sr", "family": "dipole layers between amorphous silica and largely crystalline hafnia", "design": {"dopant": "Sr", "codopant": "Ce", "share": 75}, "added_cations_1e14_per_cm2": {"Ce": 5.44, "Sr": 1.81}, "method": "Learned potentials made this structure. NEP89 quenched the two films, and PET-MAD relaxed them, and then, with every mass set to 25 u, melted the middle of the stack at 5000 K, held it at 3200 K for 4.5 ps, cooled it to 1400 K in 9 ps and then to 100 K, and relaxed it. r²SCAN at 500 eV (PAW, Γ point, dipole correction) then relaxed it for up to 12 steps, towards 0.12 eV/Å. Atoms tagged 0 stayed where the potentials put them, and those tagged 2 moved as one body. The undoped stacks' and crystalline oxides' values were calculated beforehand in the DFT code, with the same PAW files. A threshold shift is the vacuum step of a blank, which is the same stack with a layer of HfO₂, less this stack's.", "check_against_measurements": "This method missed its check: for six elements, differences between mean shifts were 0.32 V off, where 0.25 was allowed and predicting no change gives 0.44. That supports a large change's direction, and not its size. The other quantities are unchecked. No measured shift was compared for Ce. Measured with Sr alone, in other stacks: the most negative of five caps of unknown dose (Kirsch et al., Applied Physics Letters, 2008), whose shifts were 0.25 to 0.6 V in size (Sivasubramani et al., VLSI Symposium 2007).", "limits": "There is no silicon channel, gate metal or fixed charge, and the layer was put at the interface by hand. The potentials have no explicit long-range electrostatics. PET-MAD's energies favour large dipoles more than r²SCAN's do, so it probably exaggerates differences between layers. The slab's free faces can set its gap. The melt's height is fixed by an assumed volume for each oxide, which the added thickness mostly repeats.", "note": "This is one small glass. Its step scatters from glass to glass by 0.6 to 1.2 V, depending on the layer, so only the mean of many is a prediction. A state's shares are as the DFT code divides it among the atoms, and another division would give other shares.", "zero_of_the_shifts": "The blank only adds HfO₂ to HfO₂, which should shift nothing, yet its vacuum step lies 0.26 ± 0.05 V from that of the stack with no layer, for an unknown cause. So the zero of these shifts is unsure by about that much, and those from the blank were mostly more negative than the measured ones.", "threshold_shift_of_all_cells_V": {"mean": -0.599, "standard_error": 0.063, "cells": 122, "mean_from_the_stack_with_no_layer": -0.347}, "r2SCAN": {"vacuum_step_hafnia_less_silica_eV": -2.138, "slab_gap_eV": 0.246, "highest_filled_state_shares": {"Si": 0.04, "O": 0.94, "Hf": 0.0, "Ce": 0.01, "Sr": 0.02}, "lowest_empty_state_shares": {"Si": 0.0, "O": 0.05, "Hf": 0.0, "Ce": 0.95, "Sr": 0.0}, "threshold_shift_V": 1.517, "largest_force_left_eV_per_angstrom": 0.114, "dopants": {"Ce": {"effective_coordination_number": 4.95, "oxygen_bond_angstrom": 2.248, "share_of_its_oxygens_on_Si": 0.58, "share_of_its_oxygens_on_Hf": 0.33}, "Sr": {"effective_coordination_number": 5.32, "oxygen_bond_angstrom": 2.589, "share_of_its_oxygens_on_Si": 0.57, "share_of_its_oxygens_on_Hf": 0.36}}, "Si_O_Si_bridges": 38, "oxygens_on_one_Si": 20, "O_O_bonds": 0}, "structure_from_the_learned_potentials": {"cell_angstrom": [10.5, 10.5, 30.0], "elements": "Si O O Si Si O O O O Si O O O Si O Si O Si O O O O Si O Si Si Si Si O O Si O O O Si Si Si Si O O O O Si O O O Si O O O O O O O O Si O O O O O O O O O Si O Si O Si O Si O O O Hf O O Hf O Hf Hf Hf O O Hf Hf O Hf O O O Hf O Hf O O O O O Hf Hf O O Hf O Hf O O O O O O Hf Hf O O Hf O O O O O Hf O Hf O O O Hf O Hf O O O Hf Hf O O Hf O O O O O O O Ce Sr Ce O Ce Ce O O O O O O O Sr Ce Ce O O O", "tags": "0111101011101010110111000111001100110100100001010011111111011110001000012122112121212112222112111121222122111121111221221211222222122112121121211111111111111111111111", "positions_angstrom": [[6.169, 8.598, 8.722], [8.96, 2.797, 14.508], [9.959, 3.211, 9.892], [9.496, 9.978, 11.289], [5.935, 10.193, 15.544], [3.147, 6.063, 6.963], [2.971, 5.654, 11.302], [7.966, 6.501, 6.219], [5.562, 8.052, 10.142], [8.16, 1.907, 15.611], [8.906, 3.402, 18.45], [3.481, 0.656, 8.382], [5.593, 5.64, 11.264], [1.668, 5.991, 7.653], [8.263, 9.702, 12.281], [1.436, 3.488, 6.354], [2.316, 6.544, 15.165], [8.332, 4.052, 13.603], [7.749, 8.847, 8.913], [7.196, 2.957, 16.39], [5.227, 1.075, 10.367], [1.812, 7.902, 11.389], [9.06, 3.06, 6.699], [9.16, 4.525, 7.344], [2.323, 1.757, 8.57], [10.494, 3.997, 11.203], [4.289, 5.06, 12.008], [1.718, 6.455, 10.709], [2.502, 4.258, 5.34], [5.231, 5.897, 5.563], [8.684, 7.768, 9.674], [8.495, 5.556, 14.171], [0.892, 1.212, 9.092], [1.892, 6.64, 9.132], [6.24, 7.133, 11.31], [10.259, 4.146, 17.977], [6.396, 6.218, 6.706], [3.67, 10.268, 17.345], [6.425, 4.864, 7.644], [9.197, 1.808, 7.733], [3.229, 4.88, 18.56], [5.918, 7.503, 7.562], [6.14, 3.351, 7.067], [2.119, 2.193, 7.018], [5.834, 2.175, 8.136], [2.792, 2.772, 9.744], [3.899, 4.96, 5.99], [6.139, 7.652, 12.84], [10.445, 3.09, 5.759], [4.702, 3.563, 6.318], [10.458, 7.631, 13.115], [2.925, 1.255, 12.188], [0.371, 5.558, 10.929], [1.377, 3.363, 11.844], [4.137, 3.46, 11.848], [2.81, 2.637, 11.366], [5.398, 6.181, 16.062], [9.146, 0.75, 10.305], [7.493, 2.953, 6.184], [10.495, 5.566, 18.821], [7.845, 7.015, 10.887], [9.833, 8.664, 10.342], [3.01, 3.985, 15.987], [9.209, 6.753, 8.55], [0.376, 6.528, 6.732], [5.028, 0.92, 8.801], [0.4, 10.092, 12.136], [9.854, 1.72, 9.215], [5.696, 10.062, 8.301], [9.309, 6.097, 7.102], [1.32, 4.409, 7.713], [1.091, 8.677, 12.623], [7.339, 10.122, 22.842], [5.938, 1.149, 20.187], [2.085, 2.387, 24.607], [5.589, 3.758, 23.132], [1.427, 2.39, 14.503], [0.546, 7.717, 19.94], [3.841, 6.342, 24.235], [2.516, 6.385, 20.569], [2.089, 3.757, 23.134], [6.292, 7.079, 17.616], [9.088, 9.008, 23.135], [5.166, 0.25, 16.864], [5.592, 5.196, 24.658], [7.183, 9.994, 20.276], [0.511, 5.838, 20.859], [7.337, 7.596, 22.651], [0.341, 6.343, 24.235], [0.336, 7.595, 22.65], [9.089, 7.638, 24.608], [5.046, 6.363, 20.864], [3.897, 7.949, 20.368], [5.591, 10.446, 24.658], [9.143, 7.55, 19.242], [6.791, 5.375, 18.757], [8.97, 6.305, 20.843], [9.486, 3.878, 21.082], [2.086, 7.636, 24.61], [5.345, 9.302, 21.033], [2.088, 9.007, 23.136], [7.341, 6.343, 24.234], [3.834, 7.595, 22.651], [1.702, 1.002, 20.509], [0.339, 1.094, 24.232], [0.339, 10.121, 22.844], [0.214, 2.46, 20.422], [0.16, 4.533, 16.464], [2.329, 9.162, 21.055], [7.445, 10.136, 18.401], [0.335, 2.345, 22.648], [5.02, 3.154, 17.502], [9.279, 8.92, 15.128], [8.741, 9.598, 16.905], [6.949, 5.855, 20.74], [9.089, 10.446, 24.658], [3.832, 2.345, 22.649], [0.416, 9.833, 20.246], [0.341, 4.872, 22.845], [2.09, 10.445, 24.659], [3.653, 10.095, 18.982], [5.586, 2.388, 24.604], [1.833, 4.013, 21.059], [3.753, 4.669, 20.416], [2.092, 5.195, 24.66], [3.839, 1.094, 24.233], [9.086, 2.388, 24.604], [3.839, 4.871, 22.845], [5.587, 7.638, 24.606], [9.089, 3.759, 23.132], [2.757, 1.077, 16.966], [7.34, 1.094, 24.231], [3.838, 10.121, 22.845], [10.148, 9.32, 18.355], [9.307, 3.931, 12.288], [5.588, 9.009, 23.134], [3.865, 0.795, 20.6], [7.334, 2.347, 22.648], [3.691, 2.564, 19.715], [2.985, 3.012, 17.762], [9.09, 5.196, 24.658], [9.045, 9.092, 20.941], [7.34, 4.874, 22.842], [7.108, 7.799, 19.719], [6.775, 3.612, 13.458], [4.22, 5.393, 13.6], [0.938, 3.102, 18.539], [2.829, 0.8, 14.286], [2.122, 6.849, 17.62], [1.373, 4.399, 14.684], [4.509, 2.161, 14.467], [5.297, 3.941, 15.248], [3.962, 7.589, 14.602], [6.67, 8.808, 16.025], [4.874, 9.905, 14.342], [7.082, 0.75, 14.993], [5.768, 4.023, 20.92], [9.557, 0.914, 20.216], [8.364, 7.455, 17.413], [9.136, 1.027, 16.517], [6.106, 1.25, 12.426], [8.41, 7.79, 13.708], [6.739, 2.927, 18.665], [3.214, 8.955, 16.514], [4.54, 7.568, 18.509], [2.274, 9.071, 13.68]]}, "structure_after_r2SCAN": {"cell_angstrom": [10.5, 10.5, 30.0], "elements": "Si O O Si Si O O O O Si O O O Si O Si O Si O O O O Si O Si Si Si Si O O Si O O O Si Si Si Si O O O O Si O O O Si O O O O O O O O Si O O O O O O O O O Si O Si O Si O Si O O O Hf O O Hf O Hf Hf Hf O O Hf Hf O Hf O O O Hf O Hf O O O O O Hf Hf O O Hf O Hf O O O O O O Hf Hf O O Hf O O O O O Hf O Hf O O O Hf O Hf O O O Hf Hf O O Hf O O O O O O O Ce Sr Ce O Ce Ce O O O O O O O Sr Ce Ce O O O", "tags": "0111101011101010110111000111001100110100100001010011111111011110001000012122112121212112222112111121222122111121111221221211222222122112121121211111111111111111111111", "positions_angstrom": [[6.169, 8.598, 8.722], [9.044, 3.012, 14.396], [9.96, 3.239, 9.831], [9.513, 9.99, 11.268], [6.062, 10.435, 15.44], [3.147, 6.063, 6.963], [2.893, 5.766, 11.417], [7.966, 6.501, 6.219], [5.553, 8.082, 10.145], [8.284, 2.138, 15.521], [9.02, 3.823, 18.206], [3.481, 0.656, 8.382], [5.557, 5.692, 11.224], [1.668, 5.991, 7.653], [8.283, 9.686, 12.262], [1.436, 3.488, 6.354], [2.501, 6.81, 15.059], [8.36, 4.217, 13.49], [7.749, 8.847, 8.913], [7.277, 3.145, 16.293], [5.193, 1.105, 10.366], [1.808, 8.027, 11.314], [9.06, 3.06, 6.699], [9.16, 4.525, 7.344], [2.323, 1.757, 8.57], [10.457, 4.086, 11.11], [4.258, 5.138, 11.984], [1.684, 6.554, 10.702], [2.502, 4.258, 5.34], [5.231, 5.897, 5.563], [8.685, 7.773, 9.666], [8.51, 5.716, 14.066], [0.892, 1.212, 9.092], [1.892, 6.64, 9.132], [6.24, 7.172, 11.303], [10.411, 4.526, 17.803], [6.396, 6.218, 6.706], [3.804, 10.573, 17.248], [6.425, 4.864, 7.644], [9.197, 1.808, 7.733], [3.362, 5.206, 18.454], [5.918, 7.503, 7.562], [6.14, 3.351, 7.067], [2.119, 2.193, 7.018], [5.834, 2.175, 8.136], [2.783, 2.816, 9.708], [3.899, 4.96, 5.99], [6.08, 7.699, 12.831], [10.445, 3.09, 5.759], [4.702, 3.563, 6.318], [10.616, 7.692, 13.195], [2.869, 1.353, 12.173], [0.33, 5.662, 10.912], [1.33, 3.455, 11.772], [4.084, 3.548, 11.807], [2.756, 2.718, 11.325], [5.523, 6.502, 15.919], [9.143, 0.771, 10.318], [7.493, 2.953, 6.184], [10.647, 5.922, 18.688], [7.838, 7.043, 10.896], [9.836, 8.671, 10.337], [3.165, 4.276, 15.928], [9.209, 6.753, 8.55], [0.376, 6.528, 6.732], [5.028, 0.92, 8.801], [0.399, 10.146, 12.13], [9.854, 1.72, 9.215], [5.696, 10.062, 8.301], [9.309, 6.097, 7.102], [1.32, 4.409, 7.713], [1.177, 8.777, 12.61], [7.487, 10.456, 22.705], [6.1, 1.465, 20.037], [2.233, 2.721, 24.471], [5.737, 4.092, 22.996], [1.6, 2.719, 14.434], [0.697, 8.056, 19.832], [3.989, 6.676, 24.098], [2.668, 6.718, 20.461], [2.236, 4.091, 22.998], [6.417, 7.366, 17.504], [9.236, 9.342, 22.998], [5.3, 0.525, 16.744], [5.739, 5.53, 24.522], [7.321, 10.282, 20.13], [0.668, 6.181, 20.738], [7.485, 7.93, 22.514], [0.489, 6.677, 24.098], [0.484, 7.929, 22.514], [9.236, 7.972, 24.471], [5.199, 6.703, 20.72], [4.03, 8.278, 20.23], [5.738, 10.781, 24.521], [9.299, 7.863, 19.112], [6.89, 5.671, 18.643], [9.119, 6.629, 20.707], [9.604, 4.178, 20.939], [2.234, 7.971, 24.473], [5.482, 9.626, 20.905], [2.236, 9.341, 23.0], [7.488, 6.677, 24.097], [3.981, 7.929, 22.515], [1.854, 1.336, 20.367], [0.487, 1.428, 24.096], [0.486, 10.455, 22.708], [0.371, 2.789, 20.292], [0.362, 4.936, 16.309], [2.482, 9.51, 20.926], [7.591, 10.429, 18.264], [0.483, 2.679, 22.512], [5.153, 3.464, 17.431], [9.456, 9.198, 15.034], [8.903, 9.893, 16.776], [7.095, 6.181, 20.623], [9.236, 10.78, 24.522], [3.98, 2.679, 22.512], [0.56, 10.159, 20.104], [0.488, 5.206, 22.708], [2.237, 10.78, 24.522], [3.812, 10.397, 18.879], [5.734, 2.722, 24.467], [1.975, 4.345, 20.925], [3.906, 5.002, 20.296], [2.239, 5.529, 24.523], [3.987, 1.428, 24.096], [9.234, 2.722, 24.467], [3.987, 5.206, 22.708], [5.734, 7.972, 24.47], [9.237, 4.093, 22.996], [2.892, 1.393, 16.907], [7.487, 1.429, 24.094], [3.986, 10.455, 22.708], [10.307, 9.617, 18.209], [9.211, 4.062, 12.121], [5.736, 9.343, 22.997], [4.001, 1.104, 20.5], [7.482, 2.681, 22.511], [3.843, 2.887, 19.624], [3.107, 3.322, 17.699], [9.238, 5.531, 24.522], [9.188, 9.426, 20.803], [7.488, 5.208, 22.706], [7.25, 8.105, 19.583], [6.797, 3.779, 13.398], [4.229, 5.473, 13.577], [1.059, 3.459, 18.398], [2.864, 0.992, 14.274], [2.239, 7.164, 17.466], [1.624, 4.745, 14.52], [4.557, 2.341, 14.42], [5.387, 4.146, 15.178], [4.188, 7.836, 14.45], [6.778, 9.042, 15.911], [5.019, 10.132, 14.23], [7.243, 0.952, 14.907], [5.925, 4.347, 20.801], [9.714, 1.249, 20.046], [8.492, 7.75, 17.292], [9.312, 1.322, 16.424], [6.08, 1.445, 12.379], [8.514, 7.937, 13.718], [6.891, 3.237, 18.575], [3.308, 9.305, 16.379], [4.665, 7.88, 18.364], [2.414, 9.226, 13.58]]}, "run_times": ["melt and quench of 2 cells with the learned potential PET-MAD, 64 runs (166 atoms): 2,033 to 5,588 s each on 4 vCPUs (AMD EPYC, Intel Xeon).", "r²SCAN relaxation, 128 runs (166 atoms): 487 to 14,001 s each on 16 vCPUs (AMD EPYC, Intel Xeon).", "HSE06 single point, 4 runs (166 atoms): 531 to 1,068 s each on 16 vCPUs (AMD EPYC, Intel Xeon)."]}